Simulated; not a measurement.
{"formula": "CuZnGa", "space_group": "Pnma", "property": "relaxed structure and formation energy", "method": {"name": "r²SCAN", "program": "dft", "known_error": "On alloys and other crystals with few anions or none in our tests, it missed measured formation enthalpies by 0.05 eV per atom and volumes by 1.5% on average. Its competing phases and elements may have used any of our builds. Put on one zero, their energies agreed within 0.13 meV per atom in nine of ten, but about one magnetic run in fifty ended in another state."}, "notes": ["A learned potential took the relaxation's first steps, and DFT finished it. No distortion of lower symmetry was looked for, except any that an order of spins or orbitals brings, so the crystal may be unstable against one.", "The hull is built from a list of measured and predicted phases of these elements, in the same method. Most of those were relaxed by a learned potential and then loosely by DFT, which in a few left the potential's cell as it was.", "In our tests the cohesive energies of 22 transition metals missed by 0.4 eV per atom on average, and a compound carries its elements' errors in proportion.", "The states at the Fermi level are averaged over about 0.1 eV.", "The formation energy is relative to fcc Cu, hcp Zn and α-Ga."], "structure": {"cell": {"a": 7.888, "b": 3.774, "c": 6.025}, "sites": [["Cu", "4c", 0.1085, 0.25, 0.0019], ["Zn", "4c", 0.3826, 0.25, 0.7957], ["Ga", "4c", 0.3691, 0.25, 0.2235]], "relaxed_in": "r²SCAN", "before_relaxation": {"source": "a calculated one from the Alexandria database", "space_group": "Pnma", "cell": {"a": 8.013, "b": 3.782, "c": 6.176}, "sites": [["Cu", "4c", 0.1083, 0.25, 0.0021], ["Zn", "4c", 0.385, 0.25, 0.8012], ["Ga", "4c", 0.3669, 0.25, 0.2232]]}}, "values": {"formation_energy_eV_per_atom": -0.066, "energy_above_hull_meV_per_atom": 42, "cohesive_energy_eV_per_atom": 2.8, "band_gap_eV": 0.0, "states_at_fermi_level_per_eV_per_atom": 0.27, "unenhanced_sommerfeld_coefficient_mJ_per_K2_per_mol_of_atoms": 0.65, "density_g_per_cm3": 7.36, "volume_Å3_per_atom": 14.95, "magnetic_order": "none", "dimensions_of_bonding": 3, "is_polar": false, "nearest_neighbours_Å": {"Cu–Ga": 2.45, "Cu–Zn": 2.49}, "neighbours": {"Cu": "4 Ga (1 at 2.45, 1 at 2.51 and 2 at 2.53 Å), 4 Zn (1 at 2.49, 1 at 2.53 and 2 at 2.59 Å) and 2 Cu at 2.55 Å", "Zn": "4 Cu (1 at 2.49, 1 at 2.53 and 2 at 2.59 Å) and 5 Ga (1 at 2.58, 2 at 2.72 and 2 at 2.77 Å)", "Ga": "4 Cu (1 at 2.45, 1 at 2.51 and 2 at 2.53 Å) and 5 Zn (1 at 2.58, 2 at 2.72 and 2 at 2.77 Å)"}, "shortest_distances_of_other_pairs_Å": {"Zn–Zn": 3.61, "Ga–Ga": 3.77}, "lowest_mixture_of_other_formulas": [{"formula": "Cu17Zn35", "space_group": "P1", "share_of_atoms": 0.481, "formation_energy_eV_per_atom": -0.115, "structure_is_from": "the Materials Project"}, {"formula": "CuGa2", "space_group": "Fm-3m", "share_of_atoms": 0.472, "formation_energy_eV_per_atom": -0.099, "structure_is_by_analogy": true}, {"formula": "Cu2ZnGa2", "space_group": "P-3m1", "share_of_atoms": 0.046, "formation_energy_eV_per_atom": -0.12, "structure_is_by_analogy": true}], "energy_above_that_mixture_meV_per_atom": 42}, "notes_on_the_results": {"notes": ["The CuGa₂ in the mixture lies 21 meV per atom below a measured form, which is in space group P4/mmm (COD 1524302).", "Another structure of this formula, one built by analogy with a form of MgCuGa, in space group Amm2, lies 154 meV per atom above the crystal.", "No lower state came from starting with parallel spins."]}, "run_times": {"relaxation_and_ground_state": ["The learned potential PET-MAD, first guess at the structure, which DFT may not use (12 atoms): 13 s on 4 vCPUs (Intel Xeon).", "r²SCAN single point, 5 runs (12 atoms): from 14 s (200 k-points, light settings) to 29 s (500 k-points) on 4 vCPUs, summing to 1.8 min.", "r²SCAN relaxation, 2 runs (12 atoms, 6 steps): 14 s (224 k-points) and 23 s (500 k-points) on 16 vCPUs (AMD EPYC).", "r²SCAN single point with band energies (12 atoms, 240 k-points, bands at 212 k-points): 12 s on 16 vCPUs (AMD EPYC).", "Together these used 21 vCPU-minutes."]}}